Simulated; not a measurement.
{"reaction": "[VOF(OH)₂] + HF + H₂O ⇌ [VOF₂(OH)(H₂O)₂]", "what": "Exchange of hydroxide, oxide or water for HF, to give V(V) with 2 × fluoride, at a net charge of 0", "ligand": {"name": "fluoride", "as_a_neutral_molecule": "HF", "SMILES_without_its_movable_protons,_and_with_its_donors_numbered": "[F-:1]"}, "about": "An equilibrium in water at 25 °C and infinite dilution, of the sort that decides what wet etches, cleans and polishes dissolve and keep in solution. A complex here has one central atom, and is given in its lowest form found, with whatever number of bound waters that has. Ions and ligands are crossed to fill series, so many of these species would really precipitate, polymerise or react further, or form too slowly to be seen, and none of that is considered.", "series": ["Exchange of hydroxide, oxide or water for HF, to give M(V) with 2 × fluoride, at a net charge of 0", "Exchange of hydroxide, oxide or water for L, with a charge of 0, to give V(V) with 2 × L, at a net charge of 0", "Exchange of hydroxide, oxide or water for HF, to give V(V) with n × fluoride, at a net charge of 0", "Exchange of hydroxide, oxide or water for HF, to give V(V) with 2 × fluoride, at a net charge of q"], "method": {"solvent": "There are two models of the water, both inside a continuum. The fuller one gives each solute 12 explicit outer waters, beyond any that are bound to its centre. The other has no outer waters. The continuum has no hydrogen bonds, and hydrates small or highly charged ions too weakly, so without outer waters a reaction that neutralises charge is often too favourable by many powers of ten.", "structures": "The learned potential OrbMol-v2, with a cheap continuum and corrections from DFT, searched the number of bound waters, the donors, the protons' places, the shape and the conformation. The lowest forms were then relaxed in B3LYP-D4 by PySCF, in C-PCM water with SMD's radii, with def2-SVP on H to F, def2-TZVP on heavier atoms (less the main groups' f functions), and diffuse functions on N, chalcogens and halogens. They were ranked by their free energy in ωB97M-V, the main method, less 8 kJ/mol for each bound water, which is our estimate of its gain from outer waters. The lowest was given outer waters, as were any close second and any likely form with one or two more bound waters, which may last only among outer ones. The lowest of those was then taken, by that method and the potential's vibrations, or by DFT's own where those were in doubt. It's used in every method. The model with no outer waters uses the form from which that cluster was begun, which needn't be its own lowest. Except under its clusters, a species is described below as it is with no outer waters.", "outer_waters": "The learned potential searched about 250 arrangements of the outer waters on that form, and B3LYP-D4 relaxed the whole of the likeliest cluster in which the solute keeps its protons and ligands. Its vibrations are from one-sided differences of DFT's forces, less the potential's estimate of their anharmonic error. A solute X has the chemical potential of X(H₂O)₁₂, less that of (H₂O)₁₂ at a twelfth of the liquid's concentration. One minimum so stands for the liquid's many arrangements. Bound waters may come off as it relaxes, which leaves more than 12 outer ones, and those further ones are subtracted at water's own chemical potential. The solute's conformation isn't searched again among the waters, so it may keep an inner hydrogen bond that they would really open. A free ligand, or an ion with only water's ligands, usually has the mean of two or three independent searches. Any CCSD(T) value with outer waters is ωB97M-V's, plus what CCSD(T) changes in the reaction without them, in which each proton is for this counted as H₃O⁺ less H₂O. There is none if a species has another form among the waters.", "free_energies": "All methods share the terms for nuclear motion: a rigid rotor with B3LYP-D4's unscaled harmonic vibrations, from differences of its forces, with Grimme's free-rotor entropy for modes under about 100 cm⁻¹. Small imaginary wavenumbers, which waters' nearly free turns often give, count as real. The terms include the spin's multiplicity and the symmetry number, which for a complex and its clusters is that of its donors on the nearest ideal polyhedron, halved if it's chiral and its ligand isn't. A linear complex has the whole molecule's, if that is larger. Other forms, conformers and orbital degeneracy aren't counted. Solutes are at 1 mol/L, and water is the pure liquid.", "stand_ins": "So it searched again, with a closed-shell element standing in for the centre, for the outer waters of [VOF(OH)₂], and for the outer waters of [VOF₂(OH)(H₂O)₂]. DFT relaxed both results with the real element, and the second was taken if it was clearly lower or a new form.", "energies": "Final energies are single points by PySCF, in the def2-TZVPD basis with density fitting, in SMD's continuum of water at 25 °C, with SMD18's radii for Br and I and at least 2 Å for each metal. Elements past Kr have def2's scalar-relativistic core potentials, and there is no other relativity, no spin–orbit coupling and no counterpoise correction. The second continuum is C-PCM, with 1.2 times the van der Waals radii (1.32 Å for H, and at least 2.4 Å for metals) and no surface tensions. The values in a vacuum are on the same structures. There most ions with two or more negative charges don't bind their last electrons, which only the basis holds in. CCSD(T) is a composite estimate of its basis limit in a vacuum, with ωB97M-V's solvation energy added: Hartree–Fock in quadruple zeta, MP2's correlation extrapolated from triple and quadruple zeta (both by PySCF), and Psi4's DLPNO-CCSD(T) less its local MP2 in triple zeta, with its normal cut-offs, but for a tight one on pairs and looser ones on triples. The bases are jun-cc-pV(n+d)Z for H, B to F and Al to Cl, cc-pwCVnZ for the d block, and aug-cc-pwCVnZ less its highest diffuse shell for the heavier p block, with core potentials from Cu on. The d block's outer cores and the heavier p block's d shells are correlated, and other cores are frozen. On 14 small reactions of ours, the local approximation was 0.014 eV (0.6% of their mean size) from canonical CCSD(T) on average, and at most 0.04 eV (3%), and bound every complex a little too weakly. The local approximation can err more for a metal's oxo ions than for other species. On seven such reactions it was within 0.04 eV of canonical CCSD(T) for four, and off by 1.0, 2.2 and 2.3 powers of ten for the rest, the last being for HMnO₄'s pKa with no outer waters, which it puts at −2.0 against the canonical −4.3 (about 50% off).", "water": "With outer waters, a water molecule's chemical potential is the step from (H₂O)₁₂ to (H₂O)₁₃, by the means of about 16 searches of each. Without them, it's that of one molecule in the continuum, at 55.34 mol/L.", "properties": "Charges, spins and Wiberg's bond orders are of ωB97M-V's orbitals in SMD, in intrinsic atomic orbitals that are built on the free atoms' Hartree–Fock orbitals. The frontier levels are that calculation's too, where the lowest empty one is often a diffuse state, and the dipole is about the centre of mass.", "tests": "Of 464 species that were searched again with twice the starts, 13 came out over 14 kJ/mol lower with outer waters, which is 2.5 powers of ten in a constant, and 13 as much higher. The largest fall was 25 kJ/mol. Of 925 searches of outer waters on ions that had several, 1 ended over 25 kJ/mol above their middle one, or the lower of two. Such a stray is left out, but wouldn't be noticed in a complex with a ligand, which nearly always has only one. In 189 reactions with no outer waters, ωB97M-V/def2-QZVPPD was 2.9 kJ/mol from the main method on average (4.2% of their free energies' mean size). In 189 reactions with no outer waters, ωB97M-V by Psi4 was 0.9 kJ/mol from the main method on average (1.3% of their free energies' mean size).", "runs": "The runs below include those on rival forms, whose warnings needn't apply to the forms that are used."}, "doubts": ["Some of these results are doubtful; see the notes after them."], "results": [{"model": "with 12 outer waters", "equation": "[VOF(OH)₂] + HF + H₂O ⇌ [VOF₂(OH)(H₂O)₂]", "known_error": "We found too few measured constants of this sort to check it. As a rough guide, this is the check of our binding constants. Against 553 binding constants that were measured, or follow from measured constants, ωB97M-V's values with 12 outer waters were 2.5 powers of ten off on average (50% of their mean size), with a mean error of +1.8.", "scatter": "Independent searches of one solute's outer waters scatter by about 6 kJ/mol, which here is a standard deviation of about 1.5 in the value.", "log₁₀ K of exchange": {"ωB97M-V": 1.9, "PBE0-D3(BJ)": -3.5, "r²SCAN-D4": -0.7, "CCSD(T)": 2.5}, "agreement": "The 4 methods differ in sign, and span 6.0, or 316% of ωB97M-V's value. They share the structures and the model of the water, whose errors aren't in that spread."}, {"model": "with no outer waters", "equation": "[VOF(OH)₂] + HF + H₂O ⇌ [VOF₂(OH)(H₂O)₂]", "known_error": "We found too few measured constants of this sort to check it. As a rough guide, this is the check of our binding constants. Against 553 binding constants that were measured, or follow from measured constants, ωB97M-V's values with no outer waters were 9.3 powers of ten off on average (185% of their mean size), with a mean error of +9.3.", "log₁₀ K of exchange": {"ωB97M-V": 2.0, "PBE0-D3(BJ)": 0.3, "r²SCAN-D4": 3.9, "LC-ωPBE-D3(BJ)": 0.8, "CCSD(T)": 2.7}, "agreement": "The 5 methods agree in sign, and span 3.6, or 180% of ωB97M-V's value. They share the structures and the model of the water, whose errors aren't in that spread.", "in_another_continuum": {"ωB97M-V in C-PCM": 2.8}}], "free_energy's_parts_kJ_per_mol": {"ωB97M-V energy in a vacuum": -72.4, "ωB97M-V SMD solvation": -10.1, "B3LYP-D4 nuclear motion, with spin and symmetry": 71.0, "total with no outer waters": -11.4, "ωB97M-V change to the model with outer waters": 0.8, "total with 12 outer waters": -10.7}, "species": [{"species": "[VOF(OH)₂]", "spin": "singlet", "coordination_number": 4, "shape": "tetrahedral", "bonds_to_the_centre": [{"donor": "F", "B3LYP-D4_lengths_Å": [1.768], "ωB97M-V_bond_orders": [0.71]}, {"donor": "O", "B3LYP-D4_lengths_Å": [1.57], "ωB97M-V_bond_orders": [2.04]}, {"donor": "OH", "B3LYP-D4_lengths_Å": [1.755, 1.756], "ωB97M-V_bond_orders": [1.01, 1.01]}], "ωB97M-V_charges_e": {"V": 1.56, "F": -0.51, "OH, on average": -0.29, "O": -0.48}, "most_positive_proton": {"on": "O", "ωB97M-V_charge_e": 0.437, "B3LYP-D4_bond_length_Å": 0.975}, "ωB97M-V_levels_eV": {"highest filled": -12.047, "lowest empty": -0.492}, "ωB97M-V_dipole_D": 3.19, "ωB97M-V_SMD_solvation_energy_kJ_per_mol": -49.9, "CCSD_T1_diagnostic": 0.0323, "B3LYP-D4_zero_point_energy_kJ_per_mol": 84.1, "symmetry_number": 1, "searched": {"relaxations by the learned potential": 264, "constitutions ranked by DFT": 16, "forms that DFT began to relax": 8}, "other_forms": [{"form": "[VO₂F(H₂O)₃]", "spin": "singlet", "shape": "octahedral", "donors": {"F": 1, "O": 2, "H₂O": 3}, "free_energy_above_it_with_no_outer_waters_kJ_per_mol": {"ωB97M-V": 29.0, "PBE0-D3(BJ)": 39.9, "r²SCAN-D4": 28.3, "LC-ωPBE-D3(BJ)": 37.2}}, {"form": "[VO₂F(H₂O)₂]", "spin": "singlet", "shape": "trigonal bipyramidal", "donors": {"F": 1, "O": 2, "H₂O": 2}, "free_energy_above_it_with_no_outer_waters_kJ_per_mol": {"ωB97M-V": 23.4, "PBE0-D3(BJ)": 31.0, "r²SCAN-D4": 27.2, "LC-ωPBE-D3(BJ)": 27.1}}], "forms_compared_with_outer_waters": {"about": "Each is from its own search, and as DFT left it. Their free energies are by ωB97M-V and the learned potential's vibrations, and are unsure by about 10 kJ/mol. ", "forms": [{"form": "[VOF(OH)₂]", "spin": "singlet", "shape": "tetrahedral", "donors": {"F": 1, "OH": 2, "O": 1}, "free_energy_kJ_per_mol": 0}, {"form": "[VO₂F(H₂O)₃]", "spin": "singlet", "shape": "octahedral", "donors": {"F": 1, "O": 2, "H₂O": 3}, "free_energy_kJ_per_mol": 8}]}, "its_clusters_with_outer_waters": [{"hydrogen_bonds_given_to_the_outer_waters": 2, "hydrogen_bonds_taken_from_them": 2, "ωB97M-V_charge_on_them_e": 0.22, "B3LYP-D4_bonds_to_the_centre_Å": {"F": [1.779], "O": [1.581], "OH": [1.736, 1.744]}, "ωB97M-V_chemical_potential_less_that_with_no_outer_waters_kJ_per_mol": 2.8}]}, {"species": "HF", "spin": "singlet", "most_positive_proton": {"on": "F", "ωB97M-V_charge_e": 0.511, "B3LYP-D4_bond_length_Å": 0.936}, "ωB97M-V_most_negative_donor's_charge_e": -0.51, "ωB97M-V_levels_eV": {"highest filled": -14.327, "lowest empty": 2.126}, "ωB97M-V_dipole_D": 2.17, "ωB97M-V_SMD_solvation_energy_kJ_per_mol": -17.9, "CCSD_T1_diagnostic": 0.01, "B3LYP-D4_zero_point_energy_kJ_per_mol": 23.4, "symmetry_number": 1, "searched": {"relaxations by the learned potential": 88, "constitutions ranked by DFT": 1, "forms that DFT began to relax": 1}, "its_clusters_with_outer_waters": [{"hydrogen_bonds_given_to_the_outer_waters": 1, "hydrogen_bonds_taken_from_them": 2, "ωB97M-V_charge_on_them_e": 0.17, "ωB97M-V_chemical_potential_less_that_with_no_outer_waters_kJ_per_mol": -12.1}, {"hydrogen_bonds_given_to_the_outer_waters": 1, "hydrogen_bonds_taken_from_them": 1, "ωB97M-V_charge_on_them_e": 0.16, "ωB97M-V_chemical_potential_less_that_with_no_outer_waters_kJ_per_mol": -9.1}, {"hydrogen_bonds_given_to_the_outer_waters": 1, "hydrogen_bonds_taken_from_them": 2, "ωB97M-V_charge_on_them_e": 0.17, "ωB97M-V_chemical_potential_less_that_with_no_outer_waters_kJ_per_mol": -8.6}]}, {"species": "[VOF₂(OH)(H₂O)₂]", "spin": "singlet", "coordination_number": 6, "shape": "distorted octahedral", "opposite_each_other": ["H₂O and O", "H₂O and OH"], "bonds_to_the_centre": [{"donor": "F", "B3LYP-D4_lengths_Å": [1.813, 1.813], "ωB97M-V_bond_orders": [0.64, 0.64]}, {"donor": "O", "B3LYP-D4_lengths_Å": [1.571], "ωB97M-V_bond_orders": [2.11]}, {"donor": "OH", "B3LYP-D4_lengths_Å": [1.781], "ωB97M-V_bond_orders": [1.01]}, {"donor": "H₂O", "B3LYP-D4_lengths_Å": [2.164, 2.393], "ωB97M-V_bond_orders": [0.26, 0.12]}], "ωB97M-V_charges_e": {"V": 1.55, "F, on average": -0.55, "H₂O, on average": 0.13, "OH": -0.3, "O": -0.41}, "most_positive_proton": {"on": "O", "ωB97M-V_charge_e": 0.437, "B3LYP-D4_bond_length_Å": 0.972}, "ωB97M-V_levels_eV": {"highest filled": -11.881, "lowest empty": -0.854}, "ωB97M-V_dipole_D": 10.64, "ωB97M-V_SMD_solvation_energy_kJ_per_mol": -108.7, "CCSD_T1_diagnostic": 0.029, "B3LYP-D4_zero_point_energy_kJ_per_mol": 184.7, "symmetry_number": 1, "searched": {"relaxations by the learned potential": 264, "constitutions ranked by DFT": 13, "forms that DFT began to relax": 8}, "other_forms": [{"form": "[VOF₂(OH)(H₂O)]", "spin": "singlet", "shape": "square pyramidal", "donors": {"F": 2, "O": 1, "OH": 1, "H₂O": 1}, "free_energy_above_it_with_no_outer_waters_kJ_per_mol": {"ωB97M-V": 0.2, "PBE0-D3(BJ)": -4.2, "r²SCAN-D4": 4.0, "LC-ωPBE-D3(BJ)": -4.9}}, {"form": "[VOF₂(OH)]", "spin": "singlet", "shape": "tetrahedral", "donors": {"F": 2, "O": 1, "OH": 1}, "free_energy_above_it_with_no_outer_waters_kJ_per_mol": {"ωB97M-V": -2.9, "PBE0-D3(BJ)": -10.9, "r²SCAN-D4": 5.3, "LC-ωPBE-D3(BJ)": -13.4}}], "B3LYP-D4_harmonic_wavenumbers_cm⁻¹": "116 124 133 137 144 187 210 246 265 271 307 319 330 356 470 472 494 559 590 666 691 727 1064 1568 1574 3704 3736 3762 3813 3840", "B3LYP-D4_atoms_Å": "V 0.000 0.000 0.000; F -1.659 0.732 0.015; F 1.564 -0.312 -0.861; O -0.709 -0.530 -1.975; O 0.668 0.886 1.393; O -0.273 -1.399 0.661; O 0.376 2.104 -1.076; H -1.456 0.007 -2.287; H -0.029 -0.479 -2.668; H 0.903 1.804 1.160; H 0.987 2.072 -1.829; H -0.431 2.519 -1.419", "its_clusters_with_outer_waters": [{"hydrogen_bonds_given_to_the_outer_waters": 5, "hydrogen_bonds_taken_from_them": 5, "ωB97M-V_charge_on_them_e": 0.21, "B3LYP-D4_bonds_to_the_centre_Å": {"F": [1.838, 1.859], "O": [1.575], "OH": [1.755], "H₂O": [2.099, 2.396]}, "ωB97M-V_chemical_potential_less_that_with_no_outer_waters_kJ_per_mol": 2.7}], "the_first_cluster's_B3LYP-D4_atoms_Å": "V 0.000 0.000 0.000; F -1.808 0.374 -0.219; F 1.746 -0.173 -0.548; O -0.385 -1.094 -1.750; O 0.260 1.302 1.147; O -0.087 -1.245 0.960; O 0.196 1.682 -1.695; H -1.071 -0.718 -2.370; H 0.400 -1.344 -2.321; H 0.258 2.258 0.824; H 0.792 1.375 -2.424; H -0.639 1.942 -2.143; O 1.576 -1.934 -3.339; H 2.270 -2.207 -2.693; H 1.121 -2.763 -3.632; O 0.134 -4.207 -3.861; H -0.400 -4.144 -3.027; H -0.508 -4.109 -4.581; O -1.085 -3.819 -1.448; H -0.891 -2.858 -1.428; H -2.066 -3.871 -1.361; O 0.147 3.727 0.113; H 0.850 4.386 0.332; H 0.394 3.305 -0.736; O 1.799 0.803 -3.736; H 1.481 1.092 -4.604; H 1.716 -0.177 -3.743; O -3.833 -3.741 -1.118; H -4.352 -4.107 -1.850; H -3.924 -2.757 -1.205; O -2.603 3.038 -0.153; H -2.421 2.087 -0.016; H -1.739 3.461 0.029; O -2.233 2.513 -2.810; H -2.222 3.287 -3.392; H -2.503 2.835 -1.913; O -3.954 -1.015 -1.346; H -3.534 -0.803 -2.208; H -3.321 -0.622 -0.716; O 3.272 -2.340 -1.211; H 4.201 -2.087 -1.321; H 2.834 -1.549 -0.836; O -2.282 -0.151 -3.394; H -2.314 0.832 -3.310; H -2.202 -0.345 -4.340; O 2.055 5.564 0.816; H 2.252 6.208 0.117; H 2.911 5.150 1.011"}], "notes_on_the_results": {"doubts": ["[VOF(OH)₂]: CCSD's T1 diagnostic is large, at 0.032, so CCSD(T) is less sure than usual.", "[VOF(OH)₂]: Other clusters with outer waters were dropped as DFT relaxed them (in 3 attempts, a hydroxide or hydronium ion split off), so any that lasted may be untypical."]}, "run_times": ["a search by a learned potential (OrbMol-v2, with a cheap continuum), with single points by B3LYP-D4 in C-PCM water in PySCF, 4 runs (2 to 13 atoms): 18 to 211 s each on 8 vCPUs (AMD EPYC).", "relaxation of the likeliest forms by B3LYP-D4 in C-PCM water, in PySCF, 3 runs (12 to 13 atoms): 113 to 193 s each on 8 vCPUs (AMD EPYC, Intel Xeon).", "a search by a learned potential (OrbMol-v2, with a cheap continuum), with single points and forces by B3LYP-D4 in C-PCM water in PySCF, 2 runs (15 to 16 atoms): 147 to 177 s each on 8 vCPUs (AMD EPYC, Intel Xeon).", "relaxation of the likeliest forms by B3LYP-D4 in C-PCM water, in PySCF, 3 runs (2 to 10 atoms): 16 to 147 s each on 4 vCPUs (AMD EPYC).", "vibrations by B3LYP-D4 in C-PCM water, in PySCF, 7 runs (2 to 12 atoms): 5 to 313 s each on 4 vCPUs (AMD EPYC, Intel Xeon).", "def2-TZVPD single points in PySCF, in four functionals in SMD water, and in ωB97M-V also in C-PCM and a vacuum, 12 runs (2 to 13 atoms): 9 to 333 s each on 4 vCPUs (AMD EPYC, Intel Xeon).", "vibrations by B3LYP-D4 in C-PCM water, in PySCF (13 atoms): 125 s on 16 vCPUs (AMD EPYC).", "a search for forms with more bound waters by a learned potential (OrbMol-v2, with a cheap continuum), with single points by B3LYP-D4 in C-PCM water in PySCF, 2 runs (15 to 16 atoms): 35 to 39 s each on 8 vCPUs (AMD EPYC).", "a search of outer waters by a learned potential (OrbMol-v2, with a cheap continuum), 7 runs (38 to 49 atoms): 374 to 835 s each on 32 vCPUs (AMD EPYC, Intel Xeon).", "relaxation with outer waters by B3LYP-D4 in C-PCM water, in PySCF, 11 runs (38 to 49 atoms): 313 to 1,690 s each on 16 vCPUs (AMD EPYC, Intel Xeon).", "a search of outer waters by a learned potential (OrbMol-v2, with a cheap continuum), with a closed-shell stand-in for the centre, 4 runs (42 to 49 atoms): 849 to 1,400 s each on 32 vCPUs (AMD EPYC).", "def2-TZVPD single points in PySCF, in three functionals in SMD water, 3 runs (43 to 49 atoms): 789 to 1,030 s each on 16 vCPUs (AMD EPYC, Intel Xeon).", "vibrations with outer waters by B3LYP-D4 in C-PCM water, in PySCF, 6 runs (38 to 48 atoms): 856 to 2,133 s each on 32 vCPUs (AMD EPYC, Intel Xeon).", "def2-TZVPD single points in PySCF, in three functionals in SMD water, 3 runs (38 atoms): 551 to 857 s each on 8 vCPUs (AMD EPYC, Intel Xeon)."]}